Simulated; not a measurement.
{"formula": "SrCuZn(PO4)2", "space_group": "P-1", "property": "electric field gradients and quadrupole couplings", "method": {"name": "r²SCAN+U (U = 3 eV on Cu)", "program": "dft", "known_error": "In our tests on 74 crystals, none a known magnet or with a U, 83 quadrupole couplings lay typically 10% from the measured ones, but small ones can be far off, and in four salts with nearly degenerate d orbitals Fe's Mössbauer splittings were mostly 1.6 to 3 times too large."}, "notes": ["The gradients are for atoms at rest. Vzz is the tensor's principal value of largest size. A coupling is the size of eQVzz/h, for the isotope's tabulated quadrupole moment Q (Stone, IAEA, INDC(NDS)-0833, 2021). A site's number counts its element's sites in the structure's order.", "The gradients are those of the magnetic state, whose order, uneven filling of the orbitals or slight distortion can give a site a gradient or an asymmetry that the structure's symmetry forbids. Where it makes a site's atoms differ, the largest is given. An NQR line leaves out the hyperfine field of that order, which would split it.", "The remaining notes are on the crystal's structure and ground state.", "In our tests on ten oxides and oxychlorides of divalent Cu, the gap in r²SCAN with a U missed measured ones by 0.4 eV on average, and was from 1.0 too narrow to 0.4 too wide.", "r²SCAN+U can choose the wrong magnetic order, or give one to a crystal that really has none."], "caution": "Some of these results are doubtful; see the notes after them.", "structure": {"cell": {"a": 5.551, "b": 6.693, "c": 9.133, "alpha": 109.18, "beta": 102.07, "gamma": 99.44}, "sites": [["Sr", "2i", 0.2452, 0.2005, 0.4408], ["Cu", "2i", 0.1364, 0.8498, 0.0458], ["Zn", "2i", 0.4978, 0.4037, 0.1407], ["P", "2i", 0.1041, 0.5758, 0.2606], ["P", "2i", 0.3411, 0.0244, 0.7983], ["O", "2i", 0.1206, 0.9319, 0.8562], ["O", "2i", 0.1261, 0.4076, 0.1], ["O", "2i", 0.1501, 0.8013, 0.2488], ["O", "2i", 0.1582, 0.4811, 0.71], ["O", "2i", 0.2429, 0.988, 0.6219], ["O", "2i", 0.3168, 0.5627, 0.3914], ["O", "2i", 0.4445, 0.0997, 0.1772], ["O", "2i", 0.463, 0.2696, 0.906]], "relaxed_in": "r²SCAN+U (U = 3 eV on Cu)", "starting_structure": "a calculated one from the Materials Project"}, "values": {"sites": {"Sr": {"Vzz_1e21_V_per_m2": -6.74, "asymmetry": 0.8, "isotope": "87Sr", "quadrupole_coupling_size_MHz": 49.7, "highest_NQR_line_MHz": 7.83}, "Cu": {"Vzz_1e21_V_per_m2": -18.0, "asymmetry": 0.1, "Vzz_axis": "at 87° to its shortest bond (to O)", "isotope": "63Cu", "quadrupole_coupling_size_MHz": 95.7, "highest_NQR_line_MHz": 47.9}, "Zn": {"Vzz_1e21_V_per_m2": -6.37, "asymmetry": 0.33, "isotope": "67Zn", "quadrupole_coupling_size_MHz": 18.8, "highest_NQR_line_MHz": 5.53}, "P1": {"Vzz_1e21_V_per_m2": 2.18, "asymmetry": 0.82}, "P2": {"Vzz_1e21_V_per_m2": -2.63, "asymmetry": 0.34}, "O1": {"Vzz_1e21_V_per_m2": 9.25, "asymmetry": 0.44, "isotope": "17O", "quadrupole_coupling_size_MHz": 5.72, "highest_NQR_line_MHz": 1.66}, "O2": {"Vzz_1e21_V_per_m2": -10.1, "asymmetry": 0.73, "isotope": "17O", "quadrupole_coupling_size_MHz": 6.27, "highest_NQR_line_MHz": 1.73}, "O3": {"Vzz_1e21_V_per_m2": 9.19, "asymmetry": 0.68, "isotope": "17O", "quadrupole_coupling_size_MHz": 5.69, "highest_NQR_line_MHz": 1.59}, "O4": {"Vzz_1e21_V_per_m2": 10.1, "asymmetry": 0.59, "isotope": "17O", "quadrupole_coupling_size_MHz": 6.24, "highest_NQR_line_MHz": 1.77}, "O5": {"Vzz_1e21_V_per_m2": 8.14, "asymmetry": 0.22, "isotope": "17O", "quadrupole_coupling_size_MHz": 5.04, "highest_NQR_line_MHz": 1.5}, "O6": {"Vzz_1e21_V_per_m2": 8.08, "asymmetry": 0.21, "isotope": "17O", "quadrupole_coupling_size_MHz": 5.0, "highest_NQR_line_MHz": 1.49}, "O7": {"Vzz_1e21_V_per_m2": 8.02, "asymmetry": 0.88, "isotope": "17O", "quadrupole_coupling_size_MHz": 4.97, "highest_NQR_line_MHz": 1.34}, "O8": {"Vzz_1e21_V_per_m2": 9.39, "asymmetry": 0.51, "isotope": "17O", "quadrupole_coupling_size_MHz": 5.81, "highest_NQR_line_MHz": 1.67}}}, "ground_state": {"method": "r²SCAN+U", "program": "dft", "energy_above_hull_meV_per_atom": 9, "magnetic_order": "antiferromagnetic", "kind_of_order_is_decided_in_this_method": false}, "notes_on_the_results": {"notes": ["By Löwdin's projections, Cu's d orbitals hold 9.24 electrons, and dxy + dx²−y² − (dxz + dyz)/2 − dz² is −0.70, with z along the axis of Vzz. These counts move charge from anions to cations, so they compare only between sites with like neighbours, and to about 0.03 electron. A positive imbalance makes Vzz more positive, but uneven p orbitals, which aren't counted, often outweigh it.", "Where the asymmetry is near 1, Vzz's sign and axis say little.", "The remaining notes are on the crystal's structure and ground state.", "The magnetic order is undecided, since the lowest states are too close to rank with confidence.", "The gap depends on the order: in r²SCAN+U and on the same k-points, another state, with a net moment of 1.0 μB per formula unit, has a gap that is 0.07 eV narrower.", "The electrons with a U may settle in several states, and this is the lowest that a search found in this cell."]}, "run_times": {"this_property": ["r²SCAN+U single point with electric field gradients (26 atoms, 140 k-points, spin-polarised): 90 s on 16 vCPUs (AMD EPYC).", "r²SCAN+U single point (26 atoms, 140 k-points, spin-polarised): 84 s on 16 vCPUs (AMD EPYC).", "Together these used 46 vCPU-minutes."]}}